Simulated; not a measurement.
{"property": "hyperfine couplings of a paramagnetic defect, as ESR and ENDOR would see them", "host": "orthorhombic Si₂N₂O", "formula": "Si2N2O", "defect": "B on a site of Si next to B on a site of Si", "symbol": "B_Si–B_Si", "charge": -1, "spin_S": "1/2", "method": "Every coupling is calculated by DFT, and not measured, in the plane-wave PAW program VASP 6.6.1 (a patched build), with the tensors as in Szász, Hornos, Marsman and Gali (Phys. Rev. B 88, 075202). Each is under its method's name: the screened hybrid HSE06; DD-PBE0, an unscreened hybrid with a share of 1/ε∞ = 0.311 of exact exchange (with ε∞ from r²SCAN in our DFT code); the meta-GGA r²SCAN; or the GGA PBEsol. With less exact exchange a trapped carrier tends to spread further. The cell has 160 sites, on r²SCAN's lattice from our DFT code, with the Γ point alone, a cutoff of 400 eV and the PAW files B, N, O and Si_GW. The starting structure and the spin came from an earlier search over sites, shapes and spins, in r²SCAN and HSE06 in our DFT code. HSE06 relaxed it at that spin, aiming at forces under 0.05 eV/Å. Each method was then made self-consistent at that one structure and spin, from HSE06's orbitals. The contact term includes VASP's perturbative term for the core's polarisation at B, N and O, which VASP finds with a GGA's potential in every method. It leaves out the frozen core's polarisation at Si. The calculation is scalar-relativistic, with no spin–orbit coupling, and so has no g shift and no orbital term. It has no vibrations either. Nuclear spins, moments and abundances are from EasySpin's table, after Stone (IAEA INDC(NDS)-0658 and 0650).", "lab_check": "For nuclei other than transition-metal guests' own, the method passed its check against 73 measured couplings of 45 centres: HSE06's median error in a coupling's size was 7%, with 65 within 30%. DD-PBE0's was 7%, r²SCAN's 10% and PBEsol's 19%. HSE06's median error in 16 measured quadrupole couplings' sizes was 8%, and 58 of 71 centres had the point group of their source's model. Signs weren't checked, and many of the measured values were read from abstracts or from others' tables. Another 8 measured centres have no finished calculation.", "known_error": "In tests in HSE06 on a few centres, the largest coupling of the atom with the most spin changed by up to 7% in a cell twice as large (5 centres, in SiC, AlN, Si₃N₄ and HfO₂), by up to 3% with a higher cutoff and finer grids (9 centres), and by under 1% when relaxed further (10). In the first two of those tests, weaker couplings changed by up to 11% and 6%. All of those were at the Γ point. For five more centres in smaller cells of InGaZnO₄, In₂O₃ and ZnO, three of them at a mean-value point, the higher cutoff and finer grids changed none by over 4%. In narrower gaps the spin reaches further, and the errors are larger: for Se⁺ in Si, in PBEsol, 512 sites on a mesh changed the nearest Si's coupling by about 20%, and a weaker one by over a factor of two. Each PAW file was tested on a few small radicals or free ions, against all-electron X2C in PySCF in the same functional, with the coupling's operator by our own code. Each isotope below has VASP's error in a for the worst test with s-like spin, and for the worst with pure p or d spin, whose a comes from polarisation alone, where there was such a test. Those errors are percentages of the all-electron HSE06 value, and a positive one lies on the side away from zero. With p or d spin, much of r²SCAN's and PBEsol's difference from HSE06 in a is this error in the core's treatment, so b and the atoms' spins compare the functionals more fairly. The field gradients weren't tested in that way. Quadrupole couplings of B, Zn, Ga, Ge and In may be somewhat off. Searching 61 defects again, with three times the random moves, found a lower state at 7 of their 183 stable charges (4%).", "definitions": "Couplings are for H = S·A·I, with the state's whole spin S, and include the sign of the isotope's magnetic moment. The isotropic part a is the contact term. The axial part b is half of the dipolar principal value of largest size, so an axial tensor has a + 2b along its axis and a − b across it. At g = 2, 28.0 MHz splits a line by 1 mT. Vzz is the electric field gradient's principal value of largest size, and η is |Vxx − Vyy|/|Vzz|. In the methods other than HSE06, b and Vzz are from the principal values whose axes lie nearest to HSE06's. An atom's spin is the net spin, in electrons, of all the space that is nearer to it than to any other atom, so a vacancy's is shared among its neighbours. The parts by angular momentum are those within its PAW sphere, which misses much of a diffuse orbital and can take in some of a neighbour's. Places are in Å from the defect's middle. They and the axes are in the Cartesian frame of the primitive cell below. A small v is a vacancy.", "structure_in_HSE06": {"in_words": "One B lies on a 4-fold site of Si, with 1 O at 1.46 Å and 3 N at 1.55 to 1.68 Å. One B lies on a 4-fold site of Si, with 1 O at 1.47 Å and 3 N at 1.55 to 1.69 Å. Those two atoms are 3.04 Å apart.", "atoms_as_element_x_y_z_spin": ["B 0.63 -1.38 0.00 -0.01", "B -0.63 1.38 0.00 -0.01", "O 2.04 -1.08 0.27 0.03", "O -2.07 1.51 0.28 0.02", "N -0.32 1.27 -1.52 0.00", "N 0.27 -1.48 -1.50 0.01", "N 0.20 -2.71 0.76 0.02", "N 0.18 2.53 0.74 0.03", "N -0.18 -0.08 0.70 0.86"]}, "spin_on_all_atoms_by_element": {"HSE06": {"B": -0.02, "N": 0.94, "O": 0.07, "Si": 0.01}, "DD-PBE0": {"B": -0.02, "N": 0.95, "O": 0.07, "Si": 0.01}, "r²SCAN": {"B": -0.03, "N": 0.93, "O": 0.09, "Si": 0.01}, "PBEsol": {"B": -0.02, "N": 0.88, "O": 0.12, "Si": 0.02}}, "isotopes": {"¹¹B": {"I": "3/2", "γ/2π_MHz/T": 13.663, "Q_barn": 0.04059, "natural_abundance_percent": 80.1, "tests_on_radicals": {"with s-like spin": {"all_electron_a_in_HSE06_MHz": 375, "VASP's_error_percent": {"HSE06": 1, "r²SCAN": 2, "PBEsol": 4}}, "with pure p spin": {"all_electron_a_in_HSE06_MHz": -22.0, "VASP's_error_percent": {"HSE06": 99, "r²SCAN": -81, "PBEsol": 5}}, "VASP's_error_in_b_in_HSE06_percent": 2}}, "¹⁴N": {"I": "1", "γ/2π_MHz/T": 3.078, "Q_barn": 0.02044, "natural_abundance_percent": 99.632, "tests_on_radicals": {"with s-like spin": {"all_electron_a_in_HSE06_MHz": 127, "VASP's_error_percent": {"HSE06": 2, "r²SCAN": 13, "PBEsol": 5}}, "with pure p spin": {"all_electron_a_in_HSE06_MHz": 26.2, "VASP's_error_percent": {"HSE06": 6, "r²SCAN": 67, "PBEsol": 22}}, "VASP's_error_in_b_in_HSE06_percent": 3}}, "²⁹Si": {"I": "1/2", "γ/2π_MHz/T": -8.465, "natural_abundance_percent": 4.6832, "tests_on_radicals": {"with s-like spin": {"all_electron_a_in_HSE06_MHz": -416, "VASP's_error_percent": {"HSE06": 1, "r²SCAN": -5, "PBEsol": 2}}, "with pure p spin": {"all_electron_a_in_HSE06_MHz": -145, "VASP's_error_percent": {"HSE06": 3, "r²SCAN": -15, "PBEsol": 8}}, "VASP's_error_in_b_in_HSE06_percent": -1}}, "¹⁷O": {"I": "5/2", "γ/2π_MHz/T": -5.774, "Q_barn": -0.0256, "natural_abundance_percent": 0.038, "tests_on_radicals": {"with s-like spin": {"all_electron_a_in_HSE06_MHz": -275, "VASP's_error_percent": {"HSE06": 3, "r²SCAN": 15, "PBEsol": 6}}, "with pure p spin": {"all_electron_a_in_HSE06_MHz": -58.8, "VASP's_error_percent": {"HSE06": 5, "r²SCAN": 69, "PBEsol": 19}}, "VASP's_error_in_b_in_HSE06_percent": 2}}}, "about_the_shells": "No symmetry was imposed on the runs. The approximate point group has those of the crystal's operations that keep the nearby atoms within 0.07 Å (0.2 Å in a flexible network, if its bonds match), and the main spins and their couplings within 15%, in HSE06 or on a mesh if one was run. Spins and tensors are averaged over it, since the supercell and its k-point often have less symmetry than the defect. Where they split like nuclei by more than that, the group found is too low. A shell is the nuclei of one element that lie about as far from the defect's middle and whose principal values match within about 5% of the largest, by symmetry or by chance. Its values are their mean, and its place, neighbours and axis are those of one of them. Only the defect's own atoms, those with the most spin and the most strongly coupled are given, and none that lies nearly as close to the defect's image in the next cell. The values are for one frozen structure, whose spin can be gathered on fewer atoms than ESR finds. A real centre that hops or tunnels between like distortions shows their average, and one on another of the host's sites may differ.", "approximate_point_group": "C1", "shells": [{"nucleus": "¹¹B", "count": 1, "role": "the defect's own", "place_Å": "-0.63 1.38 0.00", "from_the_nearest_atom_with_the_most_spin_Å": 1.69, "neighbours": "1 O at 1.47 Å and 3 N at 1.55 to 1.69 Å", "spin_on_each_atom": {"HSE06": -0.011, "DD-PBE0": -0.012, "r²SCAN": -0.014, "PBEsol": -0.008}, "spin_in_its_sphere_in_HSE06": {"s": -0.004, "p": -0.013}, "isotropic_a_MHz": {"HSE06": -16.4, "DD-PBE0": -17.1, "r²SCAN": -18.5, "PBEsol": -13.0}, "core's_part_of_a_in_HSE06_MHz": 1.9, "axial_b_MHz": {"HSE06": 2.03, "DD-PBE0": 2.06, "r²SCAN": 1.77, "PBEsol": 1.62}, "principal_values_in_HSE06_MHz": [-19.0, -17.9, -12.3], "axis_of_b_in_HSE06": "-0.26 0.88 -0.39", "quadrupole_coupling_eQVzz/h_MHz": {"HSE06": 0.84, "DD-PBE0": 0.87, "r²SCAN": 0.8, "PBEsol": 0.62}, "η_in_HSE06": 0.87}, {"nucleus": "¹¹B", "count": 1, "role": "the defect's own", "place_Å": "0.63 -1.38 0.00", "from_the_nearest_atom_with_the_most_spin_Å": 1.68, "neighbours": "1 O at 1.46 Å and 3 N at 1.55 to 1.68 Å", "spin_on_each_atom": {"HSE06": -0.011, "DD-PBE0": -0.011, "r²SCAN": -0.014, "PBEsol": -0.009}, "spin_in_its_sphere_in_HSE06": {"s": -0.004, "p": -0.013}, "isotropic_a_MHz": {"HSE06": -15.1, "DD-PBE0": -15.8, "r²SCAN": -17.1, "PBEsol": -11.8}, "core's_part_of_a_in_HSE06_MHz": 1.85, "axial_b_MHz": {"HSE06": 2.02, "DD-PBE0": 2.05, "r²SCAN": 1.75, "PBEsol": 1.64}, "principal_values_in_HSE06_MHz": [-17.7, -16.5, -11.0], "axis_of_b_in_HSE06": "-0.46 0.77 0.44", "quadrupole_coupling_eQVzz/h_MHz": {"HSE06": 0.8, "DD-PBE0": 0.83, "r²SCAN": 0.74, "PBEsol": 0.58}, "η_in_HSE06": 0.69}, {"nucleus": "¹⁴N", "count": 1, "role": "the one with the most spin in HSE06", "place_Å": "-0.18 -0.08 0.70", "neighbours": "2 B at 1.68 to 1.69 Å and 1 Si at 1.79 Å", "spin_on_each_atom": {"HSE06": 0.857, "DD-PBE0": 0.876, "r²SCAN": 0.822, "PBEsol": 0.692}, "spin_in_its_sphere_in_HSE06": {"s": 0.023, "p": 0.556}, "isotropic_a_MHz": {"HSE06": 35.0, "DD-PBE0": 37.2, "r²SCAN": 58.4, "PBEsol": 21.5}, "core's_part_of_a_in_HSE06_MHz": -40.9, "axial_b_MHz": {"HSE06": 40.7, "DD-PBE0": 41.4, "r²SCAN": 39.6, "PBEsol": 32.8}, "principal_values_in_HSE06_MHz": [116, -5.8, -5.64], "axis_of_b_in_HSE06": "0.89 0.38 0.25", "quadrupole_coupling_eQVzz/h_MHz": {"HSE06": 4.01, "DD-PBE0": 4.14, "r²SCAN": 3.76, "PBEsol": 2.72}, "η_in_HSE06": 0.08}, {"nucleus": "²⁹Si", "count": 1, "place_Å": "-0.65 -0.24 2.42", "from_the_nearest_atom_with_the_most_spin_Å": 1.79, "neighbours": "1 O at 1.62 Å and 3 N at 1.71 to 1.79 Å", "spin_on_each_atom": {"HSE06": 0.005, "DD-PBE0": 0.005, "r²SCAN": 0.002, "PBEsol": 0.006}, "spin_in_its_sphere_in_HSE06": {"s": -0.004, "p": -0.007, "d": 0.006}, "isotropic_a_MHz": {"HSE06": 33.3, "DD-PBE0": 34.9, "r²SCAN": 33.4, "PBEsol": 26.2}, "axial_b_MHz": {"HSE06": -0.55, "DD-PBE0": -0.59, "r²SCAN": -0.51, "PBEsol": -0.52}, "principal_values_in_HSE06_MHz": [34.2, 33.5, 32.2], "axis_of_b_in_HSE06": "0.91 0.41 0.11"}, {"nucleus": "¹⁷O", "count": 1, "place_Å": "2.04 -1.08 0.27", "from_the_nearest_atom_with_the_most_spin_Å": 2.47, "neighbours": "1 B at 1.46 Å and 1 Si at 1.61 Å", "spin_on_each_atom": {"HSE06": 0.029, "DD-PBE0": 0.026, "r²SCAN": 0.034, "PBEsol": 0.046}, "spin_in_its_sphere_in_HSE06": {"s": 0.003, "p": 0.024}, "isotropic_a_MHz": {"HSE06": -21.7, "DD-PBE0": -22.4, "r²SCAN": -22.4, "PBEsol": -16.7}, "core's_part_of_a_in_HSE06_MHz": 3.71, "axial_b_MHz": {"HSE06": -5.12, "DD-PBE0": -4.73, "r²SCAN": -6.08, "PBEsol": -7.5}, "principal_values_in_HSE06_MHz": [-32.0, -16.7, -16.6], "axis_of_b_in_HSE06": "-0.58 0.73 0.36", "quadrupole_coupling_eQVzz/h_MHz": {"HSE06": -6.68, "DD-PBE0": -6.74, "r²SCAN": -6.32, "PBEsol": -6.03}, "η_in_HSE06": 0.18}, {"nucleus": "¹⁷O", "count": 1, "place_Å": "-2.07 1.51 0.28", "from_the_nearest_atom_with_the_most_spin_Å": 2.51, "neighbours": "1 B at 1.47 Å and 1 Si at 1.61 Å", "spin_on_each_atom": {"HSE06": 0.025, "DD-PBE0": 0.022, "r²SCAN": 0.031, "PBEsol": 0.042}, "spin_in_its_sphere_in_HSE06": {"s": 0.001, "p": 0.022}, "isotropic_a_MHz": {"HSE06": -5.16, "DD-PBE0": -5.88, "r²SCAN": -5.07, "PBEsol": -1.88}, "core's_part_of_a_in_HSE06_MHz": 3.66, "axial_b_MHz": {"HSE06": -4.74, "DD-PBE0": -4.36, "r²SCAN": -5.73, "PBEsol": -7.15}, "principal_values_in_HSE06_MHz": [-14.6, -0.57, -0.27], "axis_of_b_in_HSE06": "-0.37 0.93 -0.10", "quadrupole_coupling_eQVzz/h_MHz": {"HSE06": -6.8, "DD-PBE0": -6.86, "r²SCAN": -6.46, "PBEsol": -6.23}, "η_in_HSE06": 0.05}, {"nucleus": "¹⁷O", "count": 1, "place_Å": "-2.22 -0.60 2.58", "from_the_nearest_atom_with_the_most_spin_Å": 2.82, "neighbours": "2 Si at 1.62 to 1.63 Å", "spin_on_each_atom": {"HSE06": 0.016, "DD-PBE0": 0.015, "r²SCAN": 0.018, "PBEsol": 0.019}, "spin_in_its_sphere_in_HSE06": {"s": 0.001, "p": 0.013}, "isotropic_a_MHz": {"HSE06": -3.64, "DD-PBE0": -3.96, "r²SCAN": -4.22, "PBEsol": -2.56}, "core's_part_of_a_in_HSE06_MHz": 2.27, "axial_b_MHz": {"HSE06": -3.08, "DD-PBE0": -2.95, "r²SCAN": -3.5, "PBEsol": -3.46}, "principal_values_in_HSE06_MHz": [-9.8, -0.59, -0.52], "axis_of_b_in_HSE06": "-0.44 -0.10 0.89", "quadrupole_coupling_eQVzz/h_MHz": {"HSE06": -5.54, "DD-PBE0": -5.58, "r²SCAN": -5.25, "PBEsol": -5.14}, "η_in_HSE06": 0.09}, {"nucleus": "¹⁴N", "count": 1, "place_Å": "0.18 2.53 0.74", "from_the_nearest_atom_with_the_most_spin_Å": 2.64, "neighbours": "1 B at 1.59 Å and 2 Si at 1.71 to 1.73 Å", "spin_on_each_atom": {"HSE06": 0.032, "DD-PBE0": 0.029, "r²SCAN": 0.041, "PBEsol": 0.063}, "spin_in_its_sphere_in_HSE06": {"s": 0.003, "p": 0.023}, "isotropic_a_MHz": {"HSE06": 6.15, "DD-PBE0": 6.28, "r²SCAN": 6.92, "PBEsol": 5.61}, "core's_part_of_a_in_HSE06_MHz": -1.61, "axial_b_MHz": {"HSE06": 1.8, "DD-PBE0": 1.62, "r²SCAN": 2.25, "PBEsol": 3.14}, "principal_values_in_HSE06_MHz": [9.75, 4.45, 4.26], "axis_of_b_in_HSE06": "-0.42 0.89 0.16", "quadrupole_coupling_eQVzz/h_MHz": {"HSE06": -2.56, "DD-PBE0": -2.6, "r²SCAN": -2.38, "PBEsol": -2.12}, "η_in_HSE06": 0.36}], "agreement_between_methods": {"about": "Each is against HSE06. The overlap is 1 − Σ|s − s′|/Σ(|s| + |s′|) over all atoms, and is 1 where their spins are the same. The counts and the mean are over the shells above that have a principal value of 5 MHz or more in HSE06, and the mean is of the changes' sizes, in the principal value whose axis lies nearest to that of HSE06's largest.", "DD-PBE0": {"overlap_of_the_atoms'_spins": 0.98, "shells_with_the_same_sign_of_a": "8 of 8", "same_strongest_shell": true, "mean_change_in_the_largest_principal_value_percent": 2}, "r²SCAN": {"overlap_of_the_atoms'_spins": 0.96, "shells_with_the_same_sign_of_a": "8 of 8", "same_strongest_shell": true, "mean_change_in_the_largest_principal_value_percent": 11}, "PBEsol": {"overlap_of_the_atoms'_spins": 0.84, "shells_with_the_same_sign_of_a": "8 of 8", "same_strongest_shell": true, "mean_change_in_the_largest_principal_value_percent": 15}}, "host_crystal": {"space_group": "Cmc2_1", "primitive_cell_Å": ["0.0000 0.0000 4.8559", "4.4423 2.7505 0.0000", "-4.4423 2.7505 0.0000"], "supercell_matrix": [[-2, 2, 1], [-2, -2, -1], [0, -2, 1]], "nearest_image_Å": 13.5}, "run_times": ["a rough start in PBEsol or PBEsol+U, an HSE06 relaxation, and the couplings in HSE06 and then in the three other methods, in VASP (160 atoms): 3,843 s on 16 vCPUs (Intel Xeon)."]}